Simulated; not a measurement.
{"formula": "K3Sm2DyS6", "space_group": "C2/m", "property": "orbital make-up of the electronic states", "method": {"name": "r²SCAN+rVV10, with Löwdin's projections of the states", "program": "our DFT code", "known_error": "In our tests on 61 crystals, our DFT code and VASP agreed within 0.05 eV on a centre and 1 point on a share nine times in ten, but another choice of orbitals often changes a share by 10 to 60% of itself, and typically moves a centre by 0.1 eV, or by 0.3 for an early metal's d and 0.7 for a metal's p."}, "notes": ["Our DFT code projects the states on free atoms' orbitals, made orthogonal by Löwdin's method, and our own script averages over energy, so counts and shares are approximate.", "A shell's centre is the mean energy of the middle 80% of its filled states, over all its element's atoms, and its marks are the means around their 10% and 90% points. Its count includes its share of the bonds, so a formally empty shell has one too.", "Energies are from the valence-band top, and states are counted down to −17 eV. A shell may have gaps between its marks, so its centre is a mean and needn't be a level. Weight in a distant band can pull a mark far out, and the centre too.", "The shares of the highest filled and the lowest empty state are means over any states that are degenerate with them. Those within 0.3 eV can differ, since a flatter band nearby can outweigh that state.", "The rest of the states lies in shells that aren't named, such as most elements' outer s, or in no orbital, as between the atoms. Most metals' empty p shells aren't projected on, so their neighbours' counts and shares take in part of that weight.", "The d shells of Sm and Dy are wide enough to take in part of the neighbours' states, so their weight in the filled states can be too high.", "The remaining notes are on the crystal's structure and ground state.", "Sm and Dy are calculated as trivalent, with their 4f electrons held in the core, so those moments and levels are left out. Their PAW files are pslibrary's, regenerated with an added f projector that was set by agreement with VASP.", "Sm's empty 4f level may really lie below the conduction band, and narrow the gap.", "The gap in r²SCAN+rVV10 is usually too narrow, unless a real 4f level lies inside it."], "structure": {"cell": {"a": 7.065, "b": 12.237, "c": 7.647, "beta": 107.94}, "sites": [["K", "2a", 0, 0, 0], ["K", "4g", 0, 0.3326, 0], ["Sm", "4h", 0, 0.1666, 0.5], ["Dy", "2d", 0, 0.5, 0.5], ["S", "4i", 0.2411, 0, 0.707], ["S", "8j", 0.2329, 0.336, 0.7069]], "relaxed_in": "r²SCAN+rVV10", "starting_structure": "a calculated one from the Alexandria database"}, "values": {"filled_shells": {"K 3p": {"electrons_per_atom": 6.0, "centre_eV": -12.66, "lower_mark_eV": -12.8, "upper_mark_eV": -12.3}, "Sm 5d": {"electrons_per_atom": 1.8, "centre_eV": null, "lower_mark_eV": null, "upper_mark_eV": -1.1}, "Dy 5d": {"electrons_per_atom": 1.8, "centre_eV": null, "lower_mark_eV": null, "upper_mark_eV": -1.1}, "S 3p": {"electrons_per_atom": 4.9, "centre_eV": -1.37, "lower_mark_eV": -2.4, "upper_mark_eV": -0.5}}, "shares_within_0.3_eV_of_the_valence_band_top_percent": {"S 3p": 96, "Sm 5d": 1, "Dy 5d": 1, "the rest": 2}, "shares_within_0.3_eV_of_the_conduction_band_bottom_percent": {"Sm 5d": 54, "Dy 5d": 21, "S 3p": 9, "the rest": 17}, "shares_of_the_highest_filled_state_percent": {"S 3p": 99, "the rest": 1}, "shares_of_the_lowest_empty_state_percent": {"Sm 5d": 54, "Dy 5d": 22, "S 3p": 7, "the rest": 17}}, "ground_state": {"method": "r²SCAN+rVV10", "program": "our DFT code", "energy_above_hull_meV_per_atom": 1, "magnetic_order_without_4f_moments": "none"}, "notes_on_the_results": {"notes": ["Part of Sm 5d lies far down, among the s bands, which pull its lower mark down to −10.9 eV, and can pull its centre too, which comes out at −2.68 eV, so neither is given as a value.", "Part of Dy 5d lies far down, among the s bands, which pull its lower mark down to −11.0 eV, and can pull its centre too, which comes out at −2.76 eV, so neither is given as a value.", "The highest energy at which K 3p holds most of the states is −12.49 eV, and the next band begins 0.75 eV above that."]}, "run_times": {"this_property": ["Our DFT code, r²SCAN+rVV10 single point with density of states (12 atoms, 100 k-points, 800-point k-mesh for the density of states): 52 s on 16 vCPUs (Intel Xeon)."]}}